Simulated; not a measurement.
{"formula": "Y2Mn3Si5", "space_group": "Cm", "property": "magnetic ground state among collinear orders", "method": {"name": "r²SCAN", "program": "dft", "known_error": "On metals of V to Ni other than oxides and halides in our tests, it told rightly whether a magnet has a net moment or is an antiferromagnet in 82 of 96, made strong magnets' net moments 14% too large on average, and gave moments to 13 of 22 that have no magnetic order. Its competing phases and elements may have used any of our builds. Put on one zero, their energies agreed within 0.13 meV per atom in nine of ten, but about one magnetic run in fifty ended in another state."}, "notes": ["The moments are spins alone, and a site's is that within a sphere whose radius is about 0.4 of its atom's shortest bond.", "A label such as Y1 counts that element's sites, in the structure's order.", "Moments that are too large can reverse the polarisation's sign, as they do in iron.", "The crystal's structure is within 0.1 Å of space group C2/m.", "In our tests r²SCAN made most magnetic metals' net moments too large, a few by over half. A weak moment can be several times too large, and even a large one may not be real."], "caution": "Some of these results are doubtful; see the notes after them.", "structure": {"cell": {"a": 15.361, "b": 5.472, "c": 9.567, "beta": 128.47}, "sites": [["Y", "2a", 0, 0, 0], ["Y", "2a", 0.2288, 0, 0.728], ["Y", "2a", 0.4974, 0, 0.5274], ["Y", "2a", 0.7272, 0, 0.2582], ["Mn", "2a", 0.0135, 0, 0.6878], ["Mn", "2a", 0.2209, 0, 0.4042], ["Mn", "2a", 0.5045, 0, 0.8504], ["Mn", "2a", 0.7159, 0, 0.5669], ["Mn", "4b", 0.3629, 0.2508, 0.1274], ["Si", "2a", 0.2652, 0, 0.2053], ["Si", "2a", 0.4606, 0, 0.0514], ["Si", "2a", 0.7643, 0, 0.8539], ["Si", "2a", 0.9598, 0, 0.3982], ["Si", "4b", 0.072, 0.2543, 0.3369], ["Si", "4b", 0.1554, 0.248, 0.9203], ["Si", "4b", 0.3642, 0.2724, 0.6285]], "relaxed_in": "r²SCAN", "starting_structure": "a calculated one from the Open Quantum Materials Database"}, "values": {"magnetic_order": "ferrimagnetic", "kind_of_order_is_decided_in_this_method": false, "net_moment_μB_per_formula_unit": 0.05, "magnetisation_T": 0.003, "site_moments_μB": {"Y1": -0.04, "Y4": -0.04, "Y2": 0.05, "Mn5": -2.35, "Mn4": -1.9, "Mn1": 2.02, "Mn3": 2.41, "Mn2": 2.44, "Si7": -0.04, "Si6": -0.04, "Si3": 0.07}, "spin_polarisation_at_fermi_level_percent": -8, "list_of_orders": [{"order": "spins opposed in none of the Mn–Mn pairs at 2.74 Å, none at 3.19 Å, none at 3.82 Å, all at 4.54 Å and all at 4.56 Å", "energy_meV_per_magnetic_atom": -54}, {"order": "spins opposed in none of the Mn–Mn pairs at 2.74 Å, none at 3.19 Å, all at 3.82 Å, half at 4.54 Å and half at 4.56 Å", "energy_meV_per_magnetic_atom": -47}, {"order": "the ground state's order (spins opposed in none of the Mn–Mn pairs at 2.74 Å, half at 3.19 Å, half at 3.82 Å, 3/4 at 4.54 Å and 3/4 at 4.56 Å)", "energy_meV_per_magnetic_atom": -38}, {"order": "spins opposed in none of the Mn–Mn pairs at 2.74 Å, none at 3.19 Å, none at 3.82 Å, all at 4.54 Å and none at 4.56 Å", "energy_meV_per_magnetic_atom": -28}, {"order": "spins opposed in all of the Mn–Mn pairs at 2.74 Å, none at 3.19 Å, all at 3.82 Å, half at 4.54 Å and half at 4.56 Å", "energy_meV_per_magnetic_atom": -8.7}, {"order": "parallel spins", "energy_meV_per_magnetic_atom": 0}]}, "ground_state": {"method": "r²SCAN", "program": "dft", "energy_above_hull_meV_per_atom": 43}, "notes_on_the_results": {"notes": ["By their coarse meshes of k-points, the list's energies can be several meV off.", "The polarisation is averaged over about 0.1 eV, and is negative since it favours the minority spin.", "The crystal's relaxation began in space group Ibam with 20 atoms in the primitive cell, and didn't keep that symmetry.", "Another structure of this formula, one from the Materials Project in space group P4/mnc, lies 43 meV per atom below the crystal.", "The magnetic order is undecided, since the lowest states are too close to rank with confidence. One of them has a net moment of 1.2 μB per formula unit, and the values are for another. Spins are parallel out to 2.75 Å, and opposed in all of the Mn2–Mn4 pairs at 3.17 Å and in none of the Mn1–Mn3 pairs at 3.19 Å.", "This is the lowest state found from 25 collinear starts. The list's distances and energies, per Mn, are from rougher runs with fewer k-points, on the structure relaxed from parallel spins. With the two compared states relaxed and with the full k-points, this state lies 63 meV per Mn below parallel spins. The order that is lowest in the list ends 1.6 meV per Mn above this one. The list leaves out further states, from −27 up.", "By our own fit to the orders' energies, the couplings compete. So a non-collinear order, which this search leaves out, may be lower."]}}